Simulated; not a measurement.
{"formula": "Zn2MnSbO6", "space_group": "P2_1/m", "property": "Mössbauer parameters", "of": {"nucleus": "121Sb"}, "method": {"name": "r²SCAN", "program": "dft", "known_error": "In our tests its isomer shifts missed 16 measured ones by 0.5 mm/s on average, and its quadrupole couplings missed 83 measured ones of various elements, three of them Sb's, by 10% in the median."}, "notes": ["The parameters are for atoms at rest. Velocities are for the γ ray of 37.13 keV. They are calculated without the U, on the structure and in the magnetic order that r²SCAN+U gave. The coupling is eQVzz, for the ground level's tabulated quadrupole moment Q of −543 mb (Stone, IAEA, INDC(NDS)-0833, 2021).", "The hyperfine field rests on the calculated magnetic order, leaves out its orbital and dipolar parts, and isn't given as a value. At Sb in Pd₂MnSb it was 15% too large (Phys. Rev. C 13, OSTI 7362589).", "The isomer shift is against InSb, from the density at the nucleus by a straight line that is fitted to the measured shifts of 16 sites. In our tests that line put InSb itself at +0.47 mm/s, and not at zero. How well it ranks similar crystals hasn't been tested.", "Spin–orbit coupling is left out, which can move the gradients at and beside Sb. In our tests it moved some heavy elements' by next to nothing, and Bi's in Bi₂Se₃ by over half.", "The gradients are those of the magnetic state, whose order, uneven filling of the orbitals or slight distortion can give a site a gradient or an asymmetry that the structure's symmetry forbids.", "The remaining notes are on the crystal's structure and ground state.", "In our tests on oxides, the gap in r²SCAN with a U missed measured ones by 0.5 eV on average, and was about as often too wide as too narrow.", "r²SCAN+U can choose the wrong magnetic order, or give one to a crystal that really has none."], "caution": "The crystal's structure or ground state is in some doubt; see the notes after the results.", "values": {"sites": {"Sb": {"isomer_shift_mm_per_s": 7.54, "quadrupole_coupling_mm_per_s": -7.56, "Vzz_1e21_V_per_m2": 17.2, "asymmetry": 0.78, "Vzz_axis": "towards a neighbouring O", "contact_hyperfine_field_T": null}}}, "structure": {"cell": {"a": 5.25, "b": 7.557, "c": 5.279, "beta": 93.97}, "sites": [["Zn", "2e", 0.0156, 0.25, 0.5403], ["Zn", "2e", 0.5545, 0.25, 0.0217], ["Mn", "2a", 0, 0, 0], ["Sb", "2d", 0.5, 0, 0.5], ["O", "2e", 0.4123, 0.25, 0.6286], ["O", "2e", 0.9196, 0.25, 0.8988], ["O", "4f", 0.1931, 0.5714, 0.6547], ["O", "4f", 0.3219, 0.0634, 0.169]], "relaxed_in": "r²SCAN+U (U = 1.7 eV on Mn)", "starting_structure": "a calculated one from the Alexandria database"}, "ground_state": {"method": "r²SCAN+U", "program": "dft", "energy_above_hull_meV_per_atom": 85, "magnetic_order": "antiferromagnetic"}, "notes_on_the_results": {"notes": ["At Sb the calculation gives a contact hyperfine field of zero.", "By Löwdin's projections, Sb's valence shell holds 1.01 s and 1.83 p electrons, of which the p orbital along the axis of Vzz holds 0.61 electrons, and the two across it 0.61 each on average. These counts move charge from anions to cations, so they compare only between sites with like neighbours, and to about 0.03 electron. In our tests an imbalance of under 0.2 electron followed the gradient poorly. In a few test crystals an s electron was worth about −19 mm/s of shift, and a p electron +1.", "The remaining notes are on the crystal's structure and ground state.", "The electrons with a U may settle in several states, and this is the lowest that a search found in this cell."]}, "run_times": {"this_property": ["r²SCAN single point, 3 runs (40 atoms, spin-polarised): from 30 s (30 k-points) to 87 s (105 k-points) on 16 vCPUs (AMD EPYC), summing to 3.2 min.", "r²SCAN single point with electric field gradients (40 atoms, 105 k-points, spin-polarised): 83 s on 16 vCPUs (AMD EPYC).", "Together these used 74 vCPU-minutes."]}}